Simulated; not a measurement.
{"formula": "CdZnSeS", "space_group": "R3m", "property": "Seebeck coefficient against doping and temperature", "of": {"carriers": "electrons"}, "method": {"name": "Boltzmann equation at a constant relaxation time, on r²SCAN's bands with spin–orbit coupling", "program": "The DFT code and BoltzTraP2 26.3.1", "known_error": "In our tests on 18 doped crystals with gaps under 1 eV in r²SCAN, it missed 76 measured coefficients by 24 μV/K in the median, and nine in ten by under 100."}, "notes": ["BoltzTraP2 interpolated the bands from 117 k-points that symmetry leaves distinct, and misses further points near the edges by about 1 meV.", "Each mass is that of one parabolic band with as many electrons and the same conductivity or Seebeck coefficient.", "The values without an axis are for grains of all orientations side by side.", "While one sign of carrier conducts, the coefficient depends on how the relaxation time changes with energy, and not on its length. The second set of values has scattering in proportion to the density of states, which in doped crystals missed measurements by more, nearly always falling short, and sometimes had the wrong sign.", "The highest power factor is sought among the dopings of 10¹⁷ to 10²¹ per cm³ that give the coefficient the carriers' own sign, and leave the Fermi level within 0.5 eV of the gap.", "Doping only moves the Fermi level in the static crystal's bands, which is crude at 10²¹ per cm³. Phonon drag and polarons are left out, and whether the crystal can be so doped or so heated isn't calculated.", "The remaining notes are on the crystal's structure and ground state.", "The gap in r²SCAN is typically 20 to 30% too narrow, by our tests."], "caution": "Some of these results are doubtful; see the notes after them.", "values": {"net_doping_per_cm3": [1e+18, 1e+19, 1e+20, 1e+21], "seebeck_coefficient_microvolt_per_K": {"300 K": [-246, -90, -25, null], "600 K": [-338, -158, -51, null], "900 K": [-394, -208, -75, null]}, "seebeck_coefficient_with_scattering_by_density_of_states_microvolt_per_K": {"300 K": [-195, -54, -7, null], "600 K": [-280, -106, -15, null], "900 K": [-332, -148, -26, null]}, "seebeck_coefficient_by_axis_microvolt_per_K": {"a": {"300 K": [-246, -90, -25, null], "600 K": [-338, -158, -51, null], "900 K": [-394, -208, -76, null]}, "c": {"300 K": [-247, -91, -25, null], "600 K": [-339, -159, -51, null], "900 K": [-396, -209, -75, null]}}, "conductivity_over_relaxation_time_1e18_per_ohm_m_s": {"300 K": [0.19, 1.7, 12, null], "600 K": [0.17, 1.6, 12, null], "900 K": [0.16, 1.5, 11, null]}, "conductivity_over_relaxation_time_by_axis_1e18_per_ohm_m_s": {"a": {"300 K": [0.19, 1.7, 12, null], "600 K": [0.17, 1.6, 12, null], "900 K": [0.16, 1.5, 11, null]}, "c": {"300 K": [0.18, 1.6, 12, null], "600 K": [0.16, 1.6, 12, null], "900 K": [0.15, 1.5, 11, null]}}, "undoped_seebeck_coefficient_microvolt_per_K": {"600 K": -572, "900 K": -402}, "undoped_seebeck_coefficient_with_scattering_by_density_of_states_microvolt_per_K": {"600 K": -839, "900 K": -566}, "undoped_seebeck_coefficient_by_axis_microvolt_per_K": {"a": {"600 K": -462, "900 K": -324}, "c": {"600 K": -859, "900 K": -601}}, "undoped_conductivity_over_relaxation_time_1e18_per_ohm_m_s": {"600 K": 0.00021, "900 K": 0.01}, "undoped_conductivity_over_relaxation_time_by_axis_1e18_per_ohm_m_s": {"a": {"600 K": 0.00023, "900 K": 0.011}, "c": {"600 K": 0.00017, "900 K": 0.0086}}, "undoped_carriers_of_each_sign_per_cm3": {"600 K": 1000000000000000.0, "900 K": 5.5e+16}, "fermi_level_above_the_conduction_band_bottom_eV": {"300 K": [0.0, 0.11, 0.42, null], "600 K": [-0.07, 0.08, 0.41, null], "900 K": [-0.16, 0.04, 0.4, null]}, "conductivity_mass_in_electron_masses": {"300 K": [0.15, 0.17, 0.24, null], "600 K": [0.17, 0.18, 0.24, null], "900 K": [0.18, 0.19, 0.25, null]}, "seebeck_mass_in_electron_masses": {"300 K": [0.14, 0.15, 0.18, null], "600 K": [0.15, 0.15, 0.18, null], "900 K": [0.16, 0.16, 0.19, null]}, "highest_power_factor_over_relaxation_time_1e10_W_per_m_K2_s": {"300 K": 1.5, "600 K": 4.1, "900 K": 7.3}, "doping_at_that_power_factor_per_cm3": {"300 K": 5e+18, "600 K": 1e+19, "900 K": 3e+19}, "seebeck_coefficient_at_that_power_factor_microvolt_per_K": {"300 K": -134, "600 K": -134, "900 K": -133}, "gap_of_these_bands_eV": 0.99}, "structure": {"cell": {"a": 4.045, "c": 20.293}, "sites": [["Cd", "3a", 0, 0, 0], ["Zn", "3a", 0, 0, 0.4908], ["Se", "3a", 0, 0, 0.6111], ["S", "3a", 0, 0, 0.1246]], "relaxed_in": "r²SCAN", "starting_structure": "a calculated one from the Alexandria database"}, "ground_state": {"method": "r²SCAN", "program": "dft", "energy_above_hull_meV_per_atom": 86, "magnetic_order": "none"}, "notes_on_the_results": {"notes": ["The bands have a gap of 0.99 eV, against a gap of 1.11 eV without spin–orbit coupling.", "Within 0.3 eV of their bottom, the conduction bands have minima at Γ (one valley).", "The undoped values hang on the gap, and the coefficient above all on the assumption that electrons and holes have the same relaxation time. At 600 and 900 K they hold only for a perfect crystal, since a real one's defects can outnumber so few carriers. At 600 K the coefficient can be tens of μV/K off, since the sums count no state over 18 kT from the Fermi level. At 300 K the gap is too wide for the sums to give them.", "A null Seebeck coefficient at one doping is where the Fermi level would lie over 0.5 eV beyond the gap, which wasn't calculated."]}, "run_times": {"this_property": ["r²SCAN+SOC single point with band energies, 4 runs (4 atoms, 108 k-points): from 10 s (bands at 3 k-points) to 30 s (bands at 52 k-points) on 4 vCPUs, summing to 69 s.", "BoltzTraP2, band interpolation and Boltzmann transport (4 atoms, 8 bands, 117 irreducible k-points): 15 s on 4 vCPUs (AMD EPYC).", "BoltzTraP2, band interpolation and search for valleys (4 atoms, 8 bands, 117 irreducible k-points): 13 s on 4 vCPUs (AMD EPYC).", "Together these used 6.5 vCPU-minutes."]}}